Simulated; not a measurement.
{"fragment": "AlCl3F", "formula": "AlCl3F", "face": "RuAl(100)", "about": "Part of a network of reactions for the thermal atomic layer deposition of RuAl on itself. The slab was cut from the crystal at rev-vdW-DF2's lattice (a = 2.993 Å), and is 8.8 Å thick, with its lowest 57% of atoms held and Al outermost. In rev-vdW-DF2 it had the lowest surface energy of 8 endings of 5 low-index faces that aren't polar, each in its smallest cell, at chemical potentials midway between those of the film's equilibria with its two neighbouring solids. In rev-vdW-DF2's tests of this slab with Cl, CO and an adatom, a finer k-mesh than the energies' moved an energy of adsorption by up to 0.02 eV (0.9%), a wider cell (where the site was the same) by 0.02 eV (0.9%), and more held layers by 0.02 eV (1.2%), where the percentages are of those energies' mean size.", "method": "Plane-wave PAW DFT. rev-vdW-DF2 made the structures and vibrations, from starts that learned potentials proposed, and r²SCAN+rVV10, optB88-vdW and RPBE are single points on those structures. optB88-vdW is close kin to rev-vdW-DF2, so their agreement shows little, and RPBE has no dispersion, so it binds large fragments too weakly. A star marks what is adsorbed. Each fragment is alone in its cell on a clean face, where a film that grows is crowded and rough. Energies are electronic, with no zero-point energy unless they say so. The slab is Al48Ru36, with its lowest 48 atoms held, in a cell of 1.07 nm² by 27.5 Å, with a dipole correction. Its k-mesh is 2×2 shifted for structures and 3×3 for energies, which are extrapolated from a Gaussian smearing of 0.2 eV. Each energy had a search for lower electronic states. rev-vdW-DF2's also tested for a magnet, and the other methods have spin only where it found one. Free molecules and solids were relaxed in rev-vdW-DF2 too, in cells and meshes of their own, and each method has one cutoff for them and the slab. Atoms count as bonded within 1.22 times the sum of their covalent radii plus 0.1 Å, and hollows of different stacking aren't told apart. Wavenumbers are with the slab held still, so by the reduced mass the stretch of a bond to one of its atoms is too low, by up to about half where that atom is much the lighter.", "search": "The learned potential PET-MAD relaxed 112 starts, which were made by docking it at random sites. It then tried 96 changes to the lowest. Another learned potential relaxed 144 more starts. DFT relaxed 2 of the proposed structures.", "known_errors": ["Against 9 binding energies of H, O and small molecules on Ru, Rh and Ir, derived from measurements, the mean absolute error was 0.33 eV (29% of the mean size) in rev-vdW-DF2, 0.49 (43%) in r²SCAN+rVV10, 0.33 (29%) in optB88-vdW and 0.29 (25%) in RPBE. In rev-vdW-DF2, all of them were too strong. RPBE's error is mostly that of NH₃ and two alkanes, which it binds too weakly or not at all. In rev-vdW-DF2, 7 differences between them of over 0.2 eV (0.61 on average) were 25% off, and 100% had the right sign. So rev-vdW-DF2 missed our pass mark (0.2 eV and 25%, with differences under 50% off and 85% right in sign). Trends between faces are barely tested. No measured case had a halogen, a precursor or a large ligand, or was on Mo or a compound.", "In all 26 whole reactions that were checked against tabulated enthalpies (of metal halides, carbonyls and RuO₄), all four methods put the way from the gaseous precursor to the film too far uphill, by a mean 1.6 to 1.9 eV a molecule (47% to 57% of the mean size). Their spread doesn't show this error, and how it's shared among the steps is unknown.", "A random 75 early fragments were searched again, about three times as hard and from another seed. In rev-vdW-DF2 that found a state over 0.1 eV lower (3% of a mean formation energy) in 6 of them, by at most 0.8 eV. The larger ones among them had had about 50 to 65 starts on PET-MAD, where later ones have 112."], "first_starts_that_became_something_else_on_PET-MAD": {"AlClF* + 2 Cl*": 4, "AlCl2F* + Cl*": 3}, "formation_energy_eV": {"reaction": "Al(solid) + 3 HCl(g) + HF(g) → AlCl3F* + 2 H2(g)", "rev-vdW-DF2": -7.96, "r²SCAN+rVV10": -8.36, "optB88-vdW": -8.37, "RPBE": -6.6, "range": "1.77 eV, 23% of their mean size (0.41 eV without RPBE)", "signs": "agree"}, "in_rev-vdW-DF2": {"bonded": "Al to 4 Al and 1 Ru; Cl to 1 Al (×3); F to 1 Al", "bonds_to_the_slab_Å": {"Al1–Ru(s)": [2.58], "Al1–Al(s)": [2.73, 2.78, 2.78, 2.83], "Cl2–Al(s)": [2.34], "Cl3–Al(s)": [2.42], "Cl4–Al(s)": [2.42], "F5–Al(s)": [1.85]}, "own_bonds_Å": {"Al1–Cl2": 2.43, "Al1–Cl3": 2.33, "Al1–Cl4": 2.33, "Al1–F5": 1.88}, "bader_charge_e": -1.35, "bader_charges_e": {"Al1": 2.19, "Cl2": -0.87, "Cl3": -0.86, "Cl4": -0.86, "F5": -0.95}, "work_function_eV": {"clean": 3.36, "with_it": 4.21}, "d_band_centre_of_the_bonded_atoms_when_clean_eV": -1.24, "largest_move_of_a_slab_atom_Å": 0.42, "poses_and_their_eV_above_it_on_the_structures_mesh": [["Al to 4 Al and 1 Ru; Cl to 1 Al (×3); F to 1 Al", 0.0], ["Cl to 1 Al (×2); F to 1 Al", 0.55]], "structure_Å": "Al1 0.00 0.00 1.75; Cl2 -0.45 2.26 2.49; Cl3 -2.13 -0.49 2.55; Cl4 2.15 0.36 2.55; F5 0.37 -1.83 1.96; Ru(s) -0.01 0.08 -0.84; Al(s) -2.24 -0.38 0.14; Al(s) 0.43 -2.16 0.14; Al(s) 2.22 0.51 0.14; Al(s) -0.46 2.29 0.16"}, "run_times": ["a search for a fragment's poses with the learned potential PET-MAD (89 atoms): 367 s on 16 vCPUs (AMD EPYC).", "relaxations with a learned potential, and not DFT (89 atoms): 21 s on one shared H100.", "rev-vdW-DF2 relaxation of a slab, 3 runs (84 to 89 atoms): 28 to 73 s each on 16 vCPUs (AMD EPYC).", "rev-vdW-DF2 single point on a slab, with a search for lower electronic states, 3 runs (84 to 89 atoms): 16 to 271 s each on 16 vCPUs (AMD EPYC).", "r²SCAN+rVV10 single point on a slab, with a search for lower electronic states, 2 runs (84 to 89 atoms): 105 to 324 s each on 16 vCPUs (AMD EPYC, Intel Xeon).", "optB88-vdW single point on a slab, with a search for lower electronic states, 2 runs (84 to 89 atoms): 30 to 246 s each on 16 vCPUs (AMD EPYC, Intel Xeon).", "RPBE single point on a slab, with a search for lower electronic states, 2 runs (84 to 89 atoms): 25 to 85 s each on 16 vCPUs (AMD EPYC, Intel Xeon).", "rev-vdW-DF2 force constants of an adsorbate by finite differences in the DFT code (89 atoms): 444 s on 16 vCPUs (AMD EPYC)."]}